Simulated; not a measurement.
{"formula": "NbRuGa", "space_group": "P-62m", "property": "orbital make-up of the electronic states", "method": {"name": "r²SCAN, with Löwdin's projections of the states", "program": "our DFT code", "known_error": "In our tests on 61 crystals, our DFT code and VASP agreed within 0.05 eV on a centre and 1 point on a share nine times in ten, but another choice of orbitals often changes a share by 10 to 60% of itself, and typically moves a centre by 0.1 eV, or by 0.3 for an early metal's d and 0.7 for a metal's p."}, "notes": ["Our DFT code projects the states on free atoms' orbitals, made orthogonal by Löwdin's method, and our own script averages over energy, so counts and shares are approximate.", "A shell's centre is the mean energy of the middle 80% of its filled states, over all its element's atoms, and its marks are the means around their 10% and 90% points. Its count includes its share of the bonds, so a formally empty shell has one too.", "Energies are from the Fermi level, and states are counted down to −12 eV, or −17 for Nb 4d, Ga 4s and Ga 4p. A shell may have gaps between its marks, so its centre is a mean and needn't be a level. Weight in a distant band can pull a mark far out, and the centre too.", "Densities of states are of both spins, and are converged to about 5%, except beside narrow peaks and in dips. Those at the Fermi level are averaged over about 0.1 eV, so beside a steep edge they take in its tail.", "The rest of the states lies in shells that aren't named, such as most elements' outer s, or in no orbital, as between the atoms. Most metals' empty p shells aren't projected on, so their neighbours' counts and shares take in part of that weight."], "structure": {"cell": {"a": 7.244, "c": 3.059}, "sites": [["Nb", "3f", 0.3762, 0, 0], ["Ru", "1a", 0, 0, 0], ["Ru", "2d", "1/3", "2/3", 0.5], ["Ga", "3g", 0.7127, 0, 0.5]], "relaxed_in": "r²SCAN", "starting_structure": "a calculated one from the Alexandria database"}, "values": {"filled_shells": {"Nb 4d": {"electrons_per_atom": 4.1, "centre_eV": -2.59, "lower_mark_eV": -5.5, "upper_mark_eV": -0.6}, "Ru 4d": {"electrons_per_atom": 7.3, "centre_eV": -2.65, "lower_mark_eV": -4.6, "upper_mark_eV": -1.1}, "Ga 4s": {"electrons_per_atom": 1.0, "centre_eV": -7.24, "lower_mark_eV": -8.9, "upper_mark_eV": -2.8}, "Ga 4p": {"electrons_per_atom": 2.2, "centre_eV": -3.24, "lower_mark_eV": -6.2, "upper_mark_eV": -0.6}}, "states_at_the_fermi_level_per_eV_per_atom": 0.44, "mean_states_per_eV_per_atom_in_ranges_from_the_fermi_level": {"−1.5 to 0 eV": 0.7, "−0.3 to 0 eV": 0.34, "0 to 0.3 eV": 0.56, "0 to 1.5 eV": 0.53}, "shares_at_the_fermi_level_percent": {"Nb 4d": 53, "Ru 4d": 30, "Ga 4p": 12, "Ga 4s": 1, "the rest": 4}, "states_at_the_fermi_level_per_eV_per_atom_of_its_element": {"Nb 4d": 0.71, "Ru 4d": 0.4, "Ga 4s": 0.015, "Ga 4p": 0.16}}, "ground_state": {"method": "r²SCAN", "program": "our DFT code", "energy_above_hull_meV_per_atom": 96, "magnetic_order": "none"}, "notes_on_the_results": {"notes": ["Within 1.5 eV of the Fermi level the density of states, per eV and atom and averaged over about 0.1 eV, is highest (1.20) at the upper end of that range. Within 1.5 eV of the Fermi level it is lowest (0.32) at −0.15 eV."]}, "run_times": {"this_property": ["Our DFT code, r²SCAN single point with density of states (9 atoms, 432 k-points, 2,541-point k-mesh for the density of states): 30 s on 16 vCPUs (Intel Xeon)."]}}